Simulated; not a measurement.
{"material": "Pd(111) on IrSi(011) (MnP structure)", "family": "metal films on ceramics with which they would react", "design": {"metal": "Pd(111)", "substrate": "IrSi(011)"}, "interface": "Pd(111) on IrSi(011) (MnP structure)", "metal_structure": "fcc", "model": "A clean film on a clean face, at 0 K. It is strained to a common cell with at least six of its atoms to a layer, and never to a smaller one or a multiple of that, even where the two lattices match, so it usually meets the face at many different sites. The work of adhesion is the work to part them, or twice the metal's surface energy if that is less. The contact angle follows from it by the Young–Dupré equation.", "method": "r²SCAN+rVV10 with PAW at 450 eV, in the DFT code. The learned potential PET-MAD searched for the face's reconstruction and the film's placing, and DFT relaxed the lowest that it found, with the ceramic's lower half held and the film's outer layers rigid. There is no dipole correction. Each material's crystal and surface energy, and an insulator's band edges, were calculated once beforehand, and aren't among this design's timed runs.", "check_against_measurements": {"summary": "This method failed its check. On 45 pairs that would react, changes in the work of adhesion were 1.3 J/m² from those of liquid drops, mostly read at second hand, where 0.45 was allowed and predicting none gives 0.94. Under half of the large changes had the right sign. The drops' works were divided by 0.78, for temperature. A real drop lies on the products of its reaction, while this film lies on the unreacted crystal. The angle was not scored, and the height and any barrier are unchecked.", "properties": {}}, "work_of_adhesion_J_per_m2": 3.65, "work_to_part_J_per_m2": 3.65, "work_to_part_before_sides_relax_J_per_m2": 3.97, "work_to_part_by_PET_MAD_J_per_m2": 3.06, "given_back_as_sides_relax_J_per_m2": {"film": 0.17, "ceramic": 0.16}, "contact_angle_degrees": 22, "metal_surface_energy_J_per_m2": 1.89, "ceramic_surface_energy_mean_of_both_faces_J_per_m2": 2.0, "first_layer_above_highest_ceramic_atom_angstrom": 1.71, "first_layer_to_nearest_ceramic_atom": {"Pd–Si": {"least_angstrom": 2.21, "mean_angstrom": 2.52, "film_atoms": 12, "film_atoms_near_the_least": 9, "near_means_within_angstrom": 0.35}, "Pd–Ir": {"least_angstrom": 2.7, "mean_angstrom": 2.91, "film_atoms": 12, "film_atoms_near_the_least": 10, "near_means_within_angstrom": 0.35}}, "in_the_top_angstrom_of_a_cell_of_the_bare_face": "2 Si and 4 Ir", "area_angstrom2": 78.1, "film_principal_strains": [0.0059, -0.0136], "angle_as_laid_between_film_shortest_in_plane_bond_and_face_shortest_repeat_degrees": 0.0, "k_mesh": [5, 2, 1], "crystals": ["IrSi is indexed in Pnma, with a = 5.536 Å, b = 3.232 Å, c = 6.268 Å, as DFT relaxed it. It started from the Crystallography Open Database's entry 1527672, which PET-MAD relaxed first."], "structure_relaxed_by_PET_MAD": {"cell_angstrom": [[5.536, 0.0, 0.0], [0.0, 14.104, 0.0], [0.0, 0.0, 26.778]], "elements": ["Si", "Si", "Si", "Si", "Ir", "Ir", "Ir", "Ir", "Ir", "Ir", "Ir", "Ir", "Si", "Si", "Si", "Si", "Si", "Si", "Si", "Si", "Ir", "Ir", "Ir", "Ir", "Ir", "Ir", "Ir", "Ir", "Si", "Si", "Si", "Si", "Si", "Si", "Si", "Si", "Ir", "Ir", "Ir", "Ir", "Ir", "Ir", "Ir", "Ir", "Si", "Si", "Si", "Si", "Pd", "Pd", "Pd", "Pd", "Pd", "Pd", "Pd", "Pd", "Pd", "Pd", "Pd", "Pd", "Pd", "Pd", "Pd", "Pd", "Pd", "Pd", "Pd", "Pd", "Pd", "Pd", "Pd", "Pd", "Pd", "Pd", "Pd", "Pd", "Pd", "Pd", "Pd", "Pd", "Pd", "Pd", "Pd", "Pd", "Pd", "Pd", "Pd", "Pd", "Pd", "Pd", "Pd", "Pd", "Pd", "Pd", "Pd", "Pd"], "positions_angstrom": [[4.542, 5.687, 5.501], [4.542, 12.739, 5.501], [3.764, 2.162, 5.5], [3.764, 9.214, 5.5], [0.044, 0.661, 6.12], [0.044, 7.713, 6.12], [2.728, 4.188, 6.122], [2.728, 11.24, 6.122], [5.46, 3.663, 6.328], [5.46, 10.715, 6.328], [2.848, 0.137, 6.325], [2.848, 7.189, 6.325], [1.053, 5.709, 6.996], [1.053, 12.761, 6.996], [1.719, 2.183, 6.997], [1.719, 9.235, 6.997], [4.516, 0.158, 8.15], [4.516, 7.21, 8.15], [3.79, 3.684, 8.152], [3.79, 10.736, 8.152], [0.01, 2.192, 8.902], [0.01, 9.244, 8.902], [2.758, 5.718, 8.902], [2.758, 12.77, 8.902], [5.526, 5.212, 9.142], [5.524, 12.257, 9.124], [2.784, 1.708, 9.109], [2.79, 8.754, 9.127], [1.033, 0.21, 9.841], [1.046, 7.242, 9.905], [1.73, 3.702, 9.959], [1.725, 10.764, 9.905], [3.791, 5.055, 11.051], [3.822, 12.091, 10.986], [4.506, 1.564, 11.034], [4.563, 8.599, 11.034], [0.023, 3.545, 11.768], [0.092, 10.632, 11.738], [2.727, 0.062, 11.576], [2.735, 7.115, 11.698], [5.485, 6.569, 11.885], [5.515, 13.555, 11.783], [2.788, 3.067, 11.985], [2.872, 10.093, 11.836], [0.994, 1.441, 12.666], [1.092, 8.642, 12.702], [1.709, 5.14, 12.696], [1.889, 12.195, 12.627], [0.006, 4.724, 14.38], [2.878, 4.694, 14.579], [1.357, 7.052, 14.427], [-0.179, 9.468, 14.456], [4.092, 7.096, 14.283], [2.634, 9.449, 14.502], [1.158, 11.763, 14.675], [-0.095, 14.14, 14.426], [3.971, 11.798, 14.011], [2.674, 14.151, 14.33], [1.419, 2.452, 14.619], [4.193, 2.37, 14.332], [-0.064, 3.162, 16.761], [2.748, 3.154, 16.83], [1.344, 5.499, 16.767], [-0.067, 7.856, 16.707], [4.143, 5.538, 16.764], [2.724, 7.843, 16.722], [1.298, 10.183, 16.826], [-0.137, 12.583, 16.797], [4.063, 10.232, 16.744], [2.699, 12.566, 16.721], [1.31, 14.887, 16.77], [4.07, 14.925, 16.698], [-0.066, 1.569, 19.031], [2.702, 1.569, 19.031], [1.318, 3.919, 19.031], [-0.066, 6.27, 19.031], [4.086, 3.919, 19.031], [2.702, 6.27, 19.031], [1.318, 8.62, 19.031], [-0.066, 10.971, 19.031], [4.086, 8.62, 19.031], [2.702, 10.971, 19.031], [1.318, 13.322, 19.031], [4.086, 13.322, 19.031], [-0.066, 4.703, 21.278], [2.702, 4.703, 21.278], [1.318, 7.053, 21.278], [-0.066, 9.404, 21.278], [4.086, 7.053, 21.278], [2.702, 9.404, 21.278], [1.318, 11.755, 21.278], [-0.066, 14.105, 21.278], [4.086, 11.755, 21.278], [2.702, 14.105, 21.278], [1.318, 2.352, 21.278], [4.086, 2.352, 21.278]]}, "structure_relaxed_by_DFT": {"cell_angstrom": [[5.536, 0.0, 0.0], [0.0, 14.104, 0.0], [0.0, 0.0, 26.778]], "elements": ["Si", "Si", "Si", "Si", "Ir", "Ir", "Ir", "Ir", "Ir", "Ir", "Ir", "Ir", "Si", "Si", "Si", "Si", "Si", "Si", "Si", "Si", "Ir", "Ir", "Ir", "Ir", "Ir", "Ir", "Ir", "Ir", "Si", "Si", "Si", "Si", "Si", "Si", "Si", "Si", "Ir", "Ir", "Ir", "Ir", "Ir", "Ir", "Ir", "Ir", "Si", "Si", "Si", "Si", "Pd", "Pd", "Pd", "Pd", "Pd", "Pd", "Pd", "Pd", "Pd", "Pd", "Pd", "Pd", "Pd", "Pd", "Pd", "Pd", "Pd", "Pd", "Pd", "Pd", "Pd", "Pd", "Pd", "Pd", "Pd", "Pd", "Pd", "Pd", "Pd", "Pd", "Pd", "Pd", "Pd", "Pd", "Pd", "Pd", "Pd", "Pd", "Pd", "Pd", "Pd", "Pd", "Pd", "Pd", "Pd", "Pd", "Pd", "Pd"], "positions_angstrom": [[4.542, 5.687, 5.501], [4.542, 12.739, 5.501], [3.764, 2.162, 5.5], [3.764, 9.214, 5.5], [0.044, 0.661, 6.12], [0.044, 7.713, 6.12], [2.728, 4.188, 6.122], [2.728, 11.24, 6.122], [5.46, 3.663, 6.328], [5.46, 10.715, 6.328], [2.848, 0.137, 6.325], [2.848, 7.189, 6.325], [1.053, 5.709, 6.996], [1.053, 12.761, 6.996], [1.719, 2.183, 6.997], [1.719, 9.235, 6.997], [4.516, 0.158, 8.15], [4.516, 7.21, 8.15], [3.79, 3.684, 8.152], [3.79, 10.736, 8.152], [0.01, 2.192, 8.902], [0.01, 9.244, 8.902], [2.758, 5.718, 8.902], [2.758, 12.77, 8.902], [5.513, 5.225, 9.159], [5.515, 12.268, 9.14], [2.786, 1.71, 9.114], [2.796, 8.761, 9.143], [1.031, 0.215, 9.81], [1.046, 7.256, 9.872], [1.725, 3.718, 9.904], [1.718, 10.773, 9.875], [3.757, 5.069, 11.043], [3.808, 12.114, 10.978], [4.506, 1.577, 11.016], [4.569, 8.626, 11.036], [0.021, 3.582, 11.716], [0.102, 10.674, 11.726], [2.702, 0.098, 11.551], [2.721, 7.159, 11.669], [5.474, 6.564, 11.84], [5.497, 13.578, 11.76], [2.77, 3.062, 11.925], [2.869, 10.11, 11.809], [0.944, 1.484, 12.643], [1.075, 8.662, 12.669], [1.722, 5.161, 12.654], [1.884, 12.235, 12.607], [0.021, 4.725, 14.321], [2.902, 4.688, 14.515], [1.366, 7.056, 14.379], [-0.175, 9.487, 14.418], [4.101, 7.11, 14.254], [2.641, 9.45, 14.458], [1.199, 11.759, 14.651], [-0.066, 14.126, 14.404], [3.984, 11.802, 13.999], [2.697, 14.149, 14.29], [1.458, 2.452, 14.59], [4.234, 2.354, 14.236], [-0.058, 3.165, 16.694], [2.762, 3.154, 16.771], [1.353, 5.496, 16.698], [-0.058, 7.855, 16.641], [4.149, 5.532, 16.701], [2.73, 7.835, 16.667], [1.303, 10.175, 16.778], [-0.138, 12.577, 16.737], [4.065, 10.231, 16.69], [2.708, 12.565, 16.672], [1.317, 14.888, 16.717], [4.071, 14.933, 16.634], [-0.064, 1.563, 18.961], [2.704, 1.563, 18.961], [1.32, 3.914, 18.961], [-0.064, 6.264, 18.961], [4.088, 3.914, 18.961], [2.704, 6.264, 18.961], [1.32, 8.615, 18.961], [-0.064, 10.966, 18.961], [4.088, 8.615, 18.961], [2.704, 10.966, 18.961], [1.32, 13.316, 18.961], [4.088, 13.316, 18.961], [-0.064, 4.697, 21.208], [2.704, 4.697, 21.208], [1.32, 7.048, 21.208], [-0.064, 9.398, 21.208], [4.088, 7.048, 21.208], [2.704, 9.398, 21.208], [1.32, 11.749, 21.208], [-0.064, 14.1, 21.208], [4.088, 11.749, 21.208], [2.704, 14.1, 21.208], [1.32, 2.347, 21.208], [4.088, 2.347, 21.208]]}, "notes_on_the_results": {"warnings": ["By PET-MAD's energies of known phases, these two would react, by 0.19 eV an atom. This is their contact before any new phase has grown."]}, "run_times": ["search of a film's placings with PET-MAD (96 atoms): 81 s on 16 vCPUs (AMD EPYC).", "r²SCAN+rVV10 relaxation of a slab, 5 runs (48 to 96 atoms): 93 to 413 s each on 16 vCPUs (AMD EPYC, Intel Xeon)."]}